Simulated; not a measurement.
{"formula": "Rb2NaVF6", "space_group": "R-3m", "property": "phonon spectrum", "method": {"name": "harmonic phonons by finite displacements in r²SCAN+U", "program": "The DFT code for the forces and phonopy 4.13 for the interpolation, with our own scripts for the force constants and sums", "known_error": "In our tests of r²SCAN on magnetic insulators, mostly with a U, the highest optical frequency at Γ, without any longitudinal shift, was typically 1% from the measured one and at worst 35% (17 crystals), and the entropy, which lacks the spins' part, up to 22% too low (4)."}, "notes": ["The force constants are from frozen waves at 4 distinct wavevectors, on a superlattice that is at least 11 Å across.", "The LO–TO splitting is from Born charges and ε∞ found by perturbation theory with PBEsol+U, on the crystal as relaxed in PBEsol+U, with a U of 2.4 eV on V, so the longitudinal modes and the highest frequency are less sure than the rest.", "The optical frequencies at Γ are without the shift of the longitudinal modes.", "The sums over the modes are given whether or not the crystal survives to each temperature, and leave out anharmonicity, thermal expansion and the spins' part.", "An instability between the calculated wavevectors could be missed, as could a weak one to a uniform strain.", "The Debye temperature is that of a Debye spectrum with the same mean frequency, and can lie far from the usual one, which rests on the sound waves.", "The dispersion's lines are in the reciprocal axes of the conventional cell, and run from Γ up to the wave that doubles the primitive cell. A point with * is interpolated, which is least sure for the lowest branches, and can make a real mode imaginary. At ζ = 0 the longitudinal modes have their shift for that direction.", "Wavevectors q are in the reciprocal axes of the conventional cell.", "The remaining notes are on the crystal's structure and ground state.", "In our tests on five chlorides and bromides, the gap in r²SCAN with a U was up to 1.5 eV too narrow. We have tested no fluoride, whose gap may be several eV too narrow.", "r²SCAN+U can choose the wrong magnetic order, or give one to a crystal that really has none.", "With a U, an order of the d orbitals can distort a crystal far more than it really does."], "caution": "Some of these results are doubtful; see the notes after them.", "values": {"has_imaginary_modes": false, "highest_frequency_cm-1": 569, "optical_frequencies_at_gamma_cm-1": [88, 88, 91, 92, 92, 92, 110, 111, 111, 173, 173, 202, 216, 218, 218, 246, 246, 247, 282, 290, 290, 326, 326, 491, 500, 500, 531], "highest_longitudinal_frequency_at_gamma_cm-1": 569, "frequencies_at_zone_boundary_cm-1": {"q = (0, 0, 3/2)": [67, 67, 74, 74, 87, 93, 107, 113, 113, 119, 119, 144, 185, 185, 195, 210, 213, 213, 236, 236, 278, 278, 279, 294, 350, 350, 488, 488, 529, 563], "q = (1/2, 0, 1/2)": [68, 69, 76, 78, 89, 93, 106, 113, 114, 118, 120, 144, 167, 189, 209, 212, 213, 214, 237, 238, 270, 277, 279, 300, 348, 350, 480, 488, 529, 569], "q = (0, 1/2, 1)": [76, 76, 77, 84, 84, 93, 102, 103, 104, 130, 130, 136, 178, 181, 199, 202, 216, 218, 227, 227, 268, 289, 292, 313, 318, 416, 496, 502, 521, 524]}, "dispersion_cm-1": {"(ζ, 0, 0)": {"ζ = 0": [0, 0, 0, 88, 88, 91, 92, 92, 92, 110, 111, 133, 173, 175, 202, 216, 218, 246, 246, 247, 255, 282, 290, 294, 326, 326, 491, 500, 531, 569], "ζ = 3/4*": [60, 64, 81, 84, 89, 91, 107, 109, 109, 114, 122, 138, 176, 184, 202, 210, 216, 216, 238, 247, 253, 277, 294, 299, 349, 351, 488, 503, 527, 550], "ζ = 3/2": [76, 76, 77, 84, 84, 93, 102, 103, 104, 130, 130, 136, 178, 181, 199, 202, 216, 218, 227, 227, 268, 289, 292, 313, 318, 416, 496, 502, 521, 524]}, "(ζ, ζ, 0)": {"ζ = 0": [0, 0, 0, 88, 88, 91, 92, 92, 92, 110, 111, 133, 173, 175, 202, 216, 218, 246, 246, 247, 255, 282, 290, 294, 326, 326, 491, 500, 531, 569], "ζ = 1/3*": [73, 75, 78, 80, 90, 95, 104, 114, 118, 118, 127, 130, 173, 183, 202, 205, 215, 222, 233, 240, 253, 277, 298, 305, 340, 373, 486, 511, 525, 538], "ζ = 1/2": [76, 76, 77, 84, 84, 93, 102, 103, 104, 130, 130, 136, 178, 181, 199, 202, 216, 218, 227, 227, 268, 289, 292, 313, 318, 416, 496, 502, 521, 524]}, "(0, 0, ζ)": {"ζ = 0": [0, 0, 0, 88, 88, 91, 92, 92, 92, 111, 111, 133, 173, 173, 202, 218, 218, 246, 246, 247, 255, 289, 290, 290, 326, 326, 500, 500, 531, 562], "ζ = 3/4*": [40, 40, 71, 87, 87, 89, 99, 101, 101, 115, 115, 131, 178, 178, 199, 217, 217, 229, 241, 241, 270, 282, 282, 292, 339, 339, 494, 494, 530, 562], "ζ = 3/2": [67, 67, 74, 74, 87, 93, 107, 113, 113, 119, 119, 144, 185, 185, 195, 210, 213, 213, 236, 236, 278, 278, 279, 294, 350, 350, 488, 488, 529, 563]}}, "density_of_states": {"bin_width_cm-1": 40, "percent_of_modes": [1, 9, 23, 7, 7, 17, 8, 8, 5, 2, 0, 0, 7, 6, 1]}, "mean_frequency_cm-1": 225, "mean_frequency_by_element_cm-1": {"Rb": 87, "Na": 215, "V": 329, "F": 255}, "debye_temperature_of_the_mean_frequency_K": 431, "widest_gap_cm-1": 64, "branch_groups": [{"branches": 12, "range_cm-1": [0, 149], "kinetic_energy_percent": {"Rb": 49, "F": 41}}, {"branches": 2, "range_cm-1": [167, 189], "kinetic_energy_percent": {"F": 96}}, {"branches": 12, "range_cm-1": [195, 416], "kinetic_energy_percent": {"F": 71, "Na": 22}}, {"branches": 4, "range_cm-1": [480, 569], "kinetic_energy_percent": {"F": 67, "V": 33}}], "zero_point_energy_meV_per_atom": 41.8, "vibrational_free_energy_meV_per_atom": {"50 K": 41, "100 K": 38, "200 K": 22, "298 K": -4, "600 K": -124, "1000 K": -342}, "vibrational_entropy_J_per_K_mol_atoms": {"50 K": 3.0, "100 K": 9.6, "200 K": 21.1, "298 K": 29.4, "600 K": 45.7, "1000 K": 58.2}, "isochoric_heat_capacity_J_per_K_mol_atoms": {"50 K": 6.2, "100 K": 13.1, "200 K": 19.6, "298 K": 22.1, "600 K": 24.1, "1000 K": 24.6}, "isochoric_specific_heat_at_298_K_J_per_g_K": 0.616, "mean_on_site_force_constant_N_per_m": {"Rb": 42, "Na": 66, "V": 417, "F": 93}, "rms_displacement_along_one_axis_at_298_K_Å": {"Rb": 0.119, "Na": 0.102, "V": 0.083, "F": 0.125}, "rms_displacement_along_one_axis_at_0_K_Å": {"Rb": 0.049, "Na": 0.061, "V": 0.041, "F": 0.069}, "rms_displacement_by_axis_at_298_K_Å": {"Rb": {"c": 0.12, "perpendicular to c": 0.119}, "Na": {"c": 0.102, "perpendicular to c": 0.102}, "V": {"c": 0.083, "perpendicular to c": 0.083}, "F": {"c": 0.127, "perpendicular to c": 0.124}}}, "structure": {"cell": {"a": 5.963, "c": 14.672}, "sites": [["Rb", "6c", 0, 0, 0.2492], ["Na", "3a", 0, 0, 0], ["V", "3b", 0, 0, 0.5], ["F", "18h", 0.1539, 0.8461, 0.577]], "relaxed_in": "r²SCAN+U (U = 1 eV on V)", "starting_structure": "a measured one from the Crystallography Open Database"}, "ground_state": {"method": "r²SCAN+U", "program": "dft", "energy_above_hull_meV_per_atom": 0, "magnetic_order": "ferromagnetic", "kind_of_order_is_decided_in_this_method": false}, "notes_on_the_results": {"notes": ["The zone's boundary is listed only where a wave doubles the cell. The softest mode there has 70% of its kinetic energy on Rb and 20% on F, and moves the atoms mostly perpendicular to c. Rb moves furthest.", "The forces are those of its calculated ferromagnetic order at 0 K.", "Its d or f orbitals are ordered, and how its modes split depends on which of their states the search found.", "The remaining notes are on the crystal's structure and ground state.", "The crystal's structure is within 0.1 Å of space group Fm-3m.", "The crystal's relaxation began in space group Fm-3m with 10 atoms in the primitive cell, and didn't keep that symmetry.", "The magnetic order is undecided, since the lowest states are too close to rank with confidence.", "The gap depends on the order: in r²SCAN+U and on the same k-points, another state, with opposed spins and no net moment, has a gap that is 0.06 eV wider."]}, "run_times": {"this_property": ["r²SCAN+U single point (10 atoms, 6×6×6 k-mesh, spin-polarised): 20 s on 4 vCPUs (AMD EPYC).", "r²SCAN+U single point, 34 runs (spin-polarised): from 25 s (10 atoms, 6×6×6 k-mesh) to 60 s (20 atoms, 108 k-points) on 16 vCPUs (AMD EPYC), summing to 26 min.", "PBEsol+U single point, 4 runs (10 atoms, spin-polarised): from 5 s to 7 s (both of those: 4×4×4 k-mesh) on 4 vCPUs (AMD EPYC), summing to 24 s.", "PBEsol+U search for the lowest filling of the orbitals, 2 runs (10 atoms, 16 k-points, spin-polarised, light settings): 3 to 10 s each on 4 vCPUs (AMD EPYC).", "PBEsol+U relaxation (10 atoms, 4×4×4 k-mesh, spin-polarised, 5 steps): 10 s on 4 vCPUs (AMD EPYC).", "PBEsol+U relaxation (10 atoms, 320 k-points, spin-polarised, 2 steps): 9 s on 16 vCPUs (AMD EPYC).", "PBEsol+U single point with band energies, 2 runs (10 atoms, 320 k-points, spin-polarised): 15 s (bands at 20 k-points) and 24 s (bands at 60 k-points) on 4 vCPUs (AMD EPYC).", "PBEsol+U DFPT permittivity and Born charges with their ground state (10 atoms, 98 k-points, further k-points of its own for the field's response, spin-polarised): 28 s on 16 vCPUs (AMD EPYC).", "phonopy, phonon spectrum and thermal properties from given force constants (10 atoms): 3 s on 4 vCPUs (AMD EPYC).", "phonopy, phonon density of states from given force constants (10 atoms): 2 s on 4 vCPUs (AMD EPYC).", "phonopy, phonon dispersion from given force constants (10 atoms): 2 s on 4 vCPUs (AMD EPYC).", "Together these used 7.3 vCPU-hours."]}}